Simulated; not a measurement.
{"material": "A free film of polar orthorhombic (Pca2₁) ZrO2 with (001) faces, 6 layers of cations thick, in a 1×2 cell, at its crystal's own lattice, with 2 × (OH⁻ added on the polarisation's positive face and H⁺ added on its negative one) in the cell, doped with 1 × (2 In for Zr and 1 O vacancy) in the cell", "series": ["A free film of polar orthorhombic (Pca2₁) ZrO2 with (001) faces, 6 layers of cations thick, in a 1×2 cell, at its crystal's own lattice, with 2 × (OH⁻ added on the polarisation's positive face and H⁺ added on its negative one) in the cell, doped with 1 × (a dopant's neutral group) in the cell. What changes is the dopant.", "A free film of a compound in the phase polar orthorhombic (Pca2₁) with (001) faces, 6 layers of cations thick, in a 1×2 cell, at its crystal's own lattice, with 2 × (OH⁻ added on the polarisation's positive face and H⁺ added on its negative one) in the cell, doped with 1 × (2 In for the host's cation and 1 O vacancy) in the cell. What changes is the compound.", "A free film of ZrO2, 6 layers of cations thick, with 4 in each, at its crystal's own lattice, doped with 1 × (2 In for Zr and 1 O vacancy) in the cell. What changes is the phase and its face."], "method": "Plane-wave PAW DFT in VASP 6.6.1, with static nuclei and a 600 eV cutoff, on a neutral periodic film of Zr22In2O49H4 with 14 Å of vacuum and a dipole correction. It was cut from the crystal's r²SCAN+rVV10 structure (indexed on a cell of 5.273, 5.062 and 5.085 Å at 90.0°, 90.0° and 90.0°), with a face of 5.062 × 10.546 Å at 90.0°. Energies are on a 2×1 k-mesh that is shifted off Γ. Levels are on a 2×1 one with Γ, which can miss a band's edge, and so are HSE06's energies, as differences from r²SCAN+rVV10's. One-shot HSE06 is HSE06's energy and levels on r²SCAN+rVV10's orbitals, without self-consistency. There is no vibrational energy, substrate or electrode. The cell has 24 cation sites, 4 in each layer, so the dopants aren't dilute. At each depth the learned potential PET-MAD, with an electrostatic term of ours, searched their sites and surroundings, from the undoped film's r²SCAN+rVV10 structure. The dopants stay in the named layers of cations, or for an anion beside them, and anything that only balances their charge may lie about a layer further. The middle is only 2 layers under a face's, so it isn't the bulk. It is both central layers, which dopants may share, so the sign of the vacuum's step there can depend on which the search took. The faces' water and hydroxyls start as in the undoped film. Their protons may move, and their O may be replaced or taken, but they weren't otherwise searched again. A vacancy is the undoped film's site that ends empty, so one at an adsorbed water's or hydroxyl's place means that this has filled the vacancy in the lattice. r²SCAN+rVV10 relaxed the lowest few, with every atom free and steps from PET-MAD, and the other functionals' values are single points on the lowest that keeps the phase, or failing that the lowest. For the solution energy the undoped film takes up 2 cations of bixbyite In2O3 and gives off 2 cations of monoclinic ZrO2. By our own mark, a doped film keeps its phase if the bonds of the half of its cations that lie furthest from the dopants are, as vectors, within 0.16 Å of the undoped film's on average.", "known_errors": ["r²SCAN+rVV10's segregation energies, against 4 estimated from annealed surfaces (Y in ZrO2 and Al2O3, Ca in MgO and Mg in Al2O3): 143% off on average (our mark is 50%), and 3 are too large in size; 4 of 4 have the right sign. This missed our marks. Their trends across dopants, and the solution energies, are unchecked.", "The crystals' ionisation energies in HSE06, one-shot or self-consistent, against 9 from photoemission on oxides and GaN: 7% off on average (our mark is 10%), and 3 are too large in size; the changes between them are 71% off (mark 50%), and 24 of 27 go the right way. This missed our marks.", "A search with twice the effort, from another seed, found a lower form, by over 0.05 eV a cell, in 3 of 35 of the dopants' depths that keep their phase. The largest gain was 1.05 eV a cell, or 70% of their mean solution energy.", "With hydrogen on the faces, the levels depend on which of several nearly tied arrangements is lowest. In 33 of our first 94 watered films with several forms, those within 0.1 eV of each other differed by over 0.5 eV in the vacuum's step, and by up to 1.9 eV, or 30% of an ionisation energy.", "In PBEsol, Quantum ESPRESSO's energies for each area differ from VASP's by 1.1% on average, in 82 of our bare films.", "On average over the 319 of our bare ZrO2 films that had both, one-shot HSE06 differs from self-consistent HSE06 by 0.2% in the energy for each area, +0.05 eV (+0.6%) in the ionisation energy and +0.12 eV (+2.4%) in the gap.", "A dopant's own empty level may be further off. One-shot gaps are wider than self-consistent ones by 10% in TiO2, 32% in CeO2, and within 5% of them in our other compounds that had both.", "A doped film often has several nearly tied forms, and which is lowest can change the vacuum's step by 1 eV, or as much as its whole size."], "doubts": ["Some of these results are doubtful; see the notes after them."], "thickness_at_the_crystal's_density_nm": 1.53, "the_polarisation's_positive_face": "bottom", "segregation_energy_eV_per_In": {"about": "The film's energy with the dopants there, over that with them in its middle.", "in the top layer": {"r²SCAN+rVV10": -0.394, "r²SCAN": -0.31, "PBEsol": -0.354, "LDA": -0.525, "one-shot HSE06": -0.308, "methods_agree_on_the_sign": "yes"}, "in the bottom layer": {"r²SCAN+rVV10": -0.163, "r²SCAN": -0.135, "PBEsol": -0.155, "LDA": -0.191, "one-shot HSE06": -0.117, "methods_agree_on_the_sign": "yes"}}, "about_the_edges": "Against the vacuum beside each face. The film's own edges are its last filled and first empty levels, wherever in the film they lie.", "the_undoped_film's_own_edges_eV": {"r²SCAN+rVV10": {"top": {"ionisation_energy": 5.89, "electron_affinity": 1.75}, "bottom": {"ionisation_energy": 6.8, "electron_affinity": 2.66}, "gap": 4.14}, "one-shot HSE06": {"top": {"ionisation_energy": 6.64, "electron_affinity": 1.3}, "bottom": {"ionisation_energy": 7.55, "electron_affinity": 2.22}, "gap": 5.34}}, "about_the_sites": "Coordinations are Hoppe's effective ones, with their weighted bond lengths, and charges are Bader's. A vacancy's place is the undoped film's O site that is left over when the others are paired with the doped film's anions. Those often move so that two or more sites share the vacancy, and another of them, a few Å away, could then as well have been given.", "with_the_dopants": {"in the top layer": {"search": "PET-MAD relaxed 1238 starts, of which 0 left the phase, and r²SCAN+rVV10 relaxed 3. Of PET-MAD's starts, 20 came from the forms that like dopants or hosts take. The others ended +0.02 and +0.13 eV from this one.", "r²SCAN+rVV10_change_in_the_bonds_far_from_them_A": 0.01, "that_change_in_each_layer_from_the_top_A": [0.75, 0.24, 0.06, 0.02, 0.01, 0.01], "solution_energy_eV_per_In": {"r²SCAN+rVV10": -0.134, "r²SCAN": -0.1, "PBEsol": -0.152, "LDA": -0.26, "one-shot HSE06": -0.147, "methods_agree_on_the_sign": "yes"}, "change_from_the_undoped_film_in_the_top's_vacuum_over_the_bottom's_eV": {"r²SCAN+rVV10": 0.09, "r²SCAN": 0.09, "PBEsol": 0.12, "LDA": 0.14}, "the_film's_own_edges_eV": {"r²SCAN+rVV10": {"top": {"ionisation_energy": 5.69, "electron_affinity": 2.58}, "bottom": {"ionisation_energy": 6.51, "electron_affinity": 3.4}, "gap": 3.11}, "one-shot HSE06": {"top": {"ionisation_energy": 6.46, "electron_affinity": 2.28}, "bottom": {"ionisation_energy": 7.28, "electron_affinity": 3.1}, "gap": 4.18}}, "r²SCAN+rVV10_sites": [{"what": "In", "depth_under_the_top_layer_A": 0.03, "coordination": 4.9, "bond_A": 2.114, "bader_charge_e": 1.92}, {"what": "In", "depth_under_the_top_layer_A": 0.04, "distances_to_those_before_A": [3.72], "coordination": 4.9, "bond_A": 2.121, "bader_charge_e": 1.91}, {"what": "O vacancy", "depth_under_the_top_layer_A": -1.29, "distances_to_those_before_A": [2.21, 2.35]}]}, "in the middle": {"search": "PET-MAD relaxed 1430 starts, of which 203 left the phase, and r²SCAN+rVV10 relaxed 3. Of PET-MAD's starts, 15 came from the forms that like dopants or hosts take. The others ended +0.00 and +0.12 eV from this one.", "r²SCAN+rVV10_change_in_the_bonds_far_from_them_A": 0.14, "that_change_in_each_layer_from_the_top_A": [0.49, 0.52, 0.32, 0.16, 0.04, 0.02], "solution_energy_eV_per_In": {"r²SCAN+rVV10": 0.26, "r²SCAN": 0.211, "PBEsol": 0.202, "LDA": 0.265, "one-shot HSE06": 0.162, "methods_agree_on_the_sign": "yes"}, "change_from_the_undoped_film_in_the_top's_vacuum_over_the_bottom's_eV": {"r²SCAN+rVV10": 1.35, "r²SCAN": 1.35, "PBEsol": 1.27, "LDA": 1.29}, "the_film's_own_edges_eV": {"r²SCAN+rVV10": {"top": {"ionisation_energy": 7.03, "electron_affinity": 3.03}, "bottom": {"ionisation_energy": 6.59, "electron_affinity": 2.59}, "gap": 4.0}, "one-shot HSE06": {"top": {"ionisation_energy": 7.79, "electron_affinity": 2.58}, "bottom": {"ionisation_energy": 7.35, "electron_affinity": 2.14}, "gap": 5.21}}, "r²SCAN+rVV10_sites": [{"what": "In", "depth_under_the_top_layer_A": 5.07, "coordination": 5.8, "bond_A": 2.186, "bader_charge_e": 1.96}, {"what": "In", "depth_under_the_top_layer_A": 5.09, "distances_to_those_before_A": [3.37], "coordination": 5.5, "bond_A": 2.171, "bader_charge_e": 1.96}, {"what": "O vacancy", "depth_under_the_top_layer_A": 3.44, "distances_to_those_before_A": [3.18, 2.0]}]}, "in the bottom layer": {"search": "PET-MAD relaxed 1294 starts, of which 0 left the phase, and r²SCAN+rVV10 relaxed 5. Of PET-MAD's starts, 17 came from the forms that like dopants or hosts take. The others ended +0.03, +0.04, +0.16 and +0.17 eV from this one.", "r²SCAN+rVV10_change_in_the_bonds_far_from_them_A": 0.02, "that_change_in_each_layer_from_the_top_A": [0.01, 0.01, 0.03, 0.07, 0.18, 0.73], "solution_energy_eV_per_In": {"r²SCAN+rVV10": 0.096, "r²SCAN": 0.075, "PBEsol": 0.047, "LDA": 0.074, "one-shot HSE06": 0.044, "methods_agree_on_the_sign": "yes"}, "change_from_the_undoped_film_in_the_top's_vacuum_over_the_bottom's_eV": {"r²SCAN+rVV10": -0.72, "r²SCAN": -0.72, "PBEsol": -0.69, "LDA": -0.7}, "the_film's_own_edges_eV": {"r²SCAN+rVV10": {"top": {"ionisation_energy": 5.75, "electron_affinity": 2.37}, "bottom": {"ionisation_energy": 7.39, "electron_affinity": 4.0}, "gap": 3.39}, "one-shot HSE06": {"top": {"ionisation_energy": 6.51, "electron_affinity": 2.05}, "bottom": {"ionisation_energy": 8.14, "electron_affinity": 3.68}, "gap": 4.46}}, "r²SCAN+rVV10_sites": [{"what": "In", "depth_under_the_top_layer_A": 12.53, "coordination": 4.6, "bond_A": 2.125, "bader_charge_e": 1.91}, {"what": "In", "depth_under_the_top_layer_A": 12.74, "distances_to_those_before_A": [3.65], "coordination": 4.8, "bond_A": 2.131, "bader_charge_e": 1.92}, {"what": "O vacancy", "depth_under_the_top_layer_A": 13.97, "distances_to_those_before_A": [2.46, 4.02]}]}}, "r²SCAN+rVV10_structure_with_the_dopants_in_the_top_layer": {"cell_A": [[5.062, 0.0, 0.0], [0.0, 10.546, 0.0], [0.0, 0.0, 30.4]], "fractional_positions": {"H": "0.5665 0.6554 0.7695; 0.3964 0.1109 0.7670; 0.6808 0.4570 0.2444; 0.3011 0.1858 0.2305", "O": "0.4951 0.1592 0.7457; 0.4814 0.6150 0.7449; 0.5119 0.8890 0.7417; 0.0952 0.4372 0.6864; 0.9088 0.1776 0.6828; 0.9405 0.6946 0.6825; 0.0671 0.9329 0.6824; 0.5520 0.3691 0.6644; 0.4573 0.1101 0.6594; 0.4584 0.6280 0.6594; 0.5422 0.8702 0.6579; 0.0794 0.3132 0.6004; 0.9298 0.5632 0.5994; 0.9250 0.0647 0.5970; 0.0808 0.8141 0.5963; 0.5434 0.3828 0.5800; 0.4618 0.1325 0.5776; 0.4661 0.6321 0.5770; 0.5447 0.8822 0.5762; 0.0813 0.4376 0.5167; 0.9266 0.1869 0.5152; 0.9297 0.6845 0.5144; 0.0802 0.9354 0.5141; 0.5444 0.3673 0.4959; 0.4596 0.1173 0.4945; 0.4662 0.6181 0.4936; 0.5469 0.8677 0.4926; 0.0799 0.3134 0.4354; 0.9214 0.0619 0.4328; 0.9198 0.5609 0.4322; 0.0933 0.8093 0.4322; 0.5360 0.3829 0.4126; 0.4554 0.1297 0.4116; 0.4623 0.6321 0.4089; 0.5551 0.8809 0.4078; 0.8931 0.2009 0.3565; 0.0863 0.9374 0.3538; 0.0741 0.4433 0.3523; 0.9299 0.6891 0.3521; 0.4276 0.1271 0.3296; 0.5271 0.3690 0.3296; 0.5441 0.8755 0.3214; 0.4649 0.6213 0.3213; 0.8655 0.0581 0.2860; 0.0511 0.3080 0.2738; 0.1118 0.8230 0.2688; 0.9200 0.5724 0.2663; 0.5311 0.3978 0.2455; 0.4218 0.1248 0.2433", "Zr": "0.7072 0.0073 0.7009; 0.3013 0.7711 0.7008; 0.2716 0.4840 0.6215; 0.7357 0.2331 0.6211; 0.7432 0.7341 0.6181; 0.2637 0.9845 0.6172; 0.2699 0.2655 0.5369; 0.7321 0.5147 0.5365; 0.7354 0.0162 0.5349; 0.2757 0.7656 0.5346; 0.2632 0.4855 0.4543; 0.7313 0.2314 0.4530; 0.7445 0.7343 0.4518; 0.2691 0.9826 0.4515; 0.2546 0.2665 0.3727; 0.7152 0.5121 0.3699; 0.2949 0.7699 0.3676; 0.7321 0.0240 0.3665; 0.8002 0.7362 0.2931; 0.2276 0.9965 0.2891; 0.2285 0.4701 0.2883; 0.6969 0.2351 0.2866", "In": "0.2628 0.2576 0.6985; 0.7426 0.5243 0.6985"}}, "notes_on_the_results": {"doubts": ["With the host's own atoms put back, the film with the dopants in the bottom layer relaxes in PET-MAD to 1.25 eV over the undoped film, so its values probably include a lasting rearrangement of the host or its protons.", "With the dopants in the middle, the bonds of a face's layer change by 0.49 Å, though the film passes our mark, so the values that count from it include that rearrangement."]}, "run_times": ["a crystal's r²SCAN+rVV10 relaxation in VASP, with steps from PET-MAD, 2 runs (12 atoms): 274 to 1,361 s each on 16 vCPUs (AMD EPYC).", "a search of the faces with the learned potential PET-MAD, 4 runs (36 to 78 atoms): 276 to 700 s each on 16 vCPUs (AMD EPYC, Intel Xeon).", "a film's r²SCAN+rVV10 relaxation in VASP, with steps from PET-MAD, 20 runs (77 to 78 atoms): 842 to 2,763 s each on 16 vCPUs (AMD EPYC, Intel Xeon).", "a search of the dopants' sites with the learned potential PET-MAD, 16 runs (77 atoms): 281 to 1,909 s each on 32 vCPUs (AMD EPYC, Intel Xeon).", "a search of the dopants' sites with the learned potential PET-MAD, 11 runs (77 atoms): 38 to 148 s each on 8 vCPUs (AMD EPYC, Intel Xeon).", "a film's single points in VASP, in r²SCAN+rVV10, r²SCAN, PBEsol and the LDA, with Bader's charges by critic2, 4 runs (77 to 78 atoms): 2,303 to 3,666 s each on 16 vCPUs (AMD EPYC).", "a film's one-shot HSE06 single point in VASP, after one in r²SCAN+rVV10, 4 runs (77 to 78 atoms): 845 to 951 s each on 32 vCPUs (AMD EPYC, Intel Xeon).", "a crystal's single points in VASP, in r²SCAN+rVV10, r²SCAN, PBEsol and the LDA, with Bader's charges by critic2 (24 atoms): 511 s on 8 vCPUs (AMD EPYC).", "a crystal's one-shot HSE06 single point in VASP, after one in r²SCAN+rVV10, 2 runs (24 to 40 atoms): 177 to 1,296 s each on 16 vCPUs (AMD EPYC).", "a crystal's r²SCAN+rVV10 relaxation in VASP, with steps from PET-MAD (40 atoms): 2,114 s on 32 vCPUs (Intel Xeon).", "a crystal's single points in VASP, in r²SCAN+rVV10, r²SCAN, PBEsol and the LDA, with Bader's charges by critic2 (40 atoms): 1,266 s on 32 vCPUs (AMD EPYC).", "a crystal's single points in VASP, in r²SCAN+rVV10, r²SCAN, PBEsol and the LDA, with Bader's charges by critic2 (12 atoms): 179 s on 16 vCPUs (AMD EPYC).", "a crystal's one-shot HSE06 single point in VASP, after one in r²SCAN+rVV10 (12 atoms): 197 s on 8 vCPUs (AMD EPYC)."]}